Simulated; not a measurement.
{"series": "Responses to fields and strains: Al0.67Sc0.33N with n La on cation sites, in a cell of 48 formula units, stress-free", "what_changes": "the number n", "about": "These values are gathered from the members' own records, and the series may have further members that aren't given here. A pair of members is compared in the methods that have both. The methods disagree on it if two put it in opposite orders, each by more than any stated margin, and it's otherwise too close to tell if one is within that margin. Signs are counted likewise. A percentage is null where the mean size is within the margin. Agreement between methods doesn't show that they're right.", "quantities": [{"quantity": "the wurtzite phase's static permittivity along c", "methods_and_checks": ["DFT, for one domain at 0 K, from structures that the learned potential PET-MAD proposed. Each functional has its own relaxations. Against measurements, the static permittivity of stress-free cells in r²SCAN+rVV10 had errors of −35 to +15% (9 values) in AlN and its alloys."], "members": [{"member": "n = 0 (Al32Sc16N48)", "r²SCAN+rVV10": 12.93, "r²SCAN": 12.89, "PBEsol": 13.91, "LDA": 13.76, "HSE06": 12.78}, {"member": "n = 1 (Al31Sc16LaN48)", "r²SCAN+rVV10": 13.59, "r²SCAN": 13.63, "PBEsol": 14.56, "LDA": 14.32, "HSE06": 13.4}, {"member": "n = 2 (Al30Sc16La2N48)", "r²SCAN+rVV10": 14.35, "r²SCAN": 14.39, "PBEsol": 15.42, "LDA": 15.16, "HSE06": 14.13}, {"member": "n = 4 (Al28Sc16La4N48)", "r²SCAN+rVV10": 15.11, "r²SCAN": 15.14, "PBEsol": 16.21, "LDA": 16.01, "HSE06": 14.72}, {"member": "n = 6 (Al26Sc16La6N48)", "r²SCAN+rVV10": 15.83, "r²SCAN": 15.89, "PBEsol": 16.94, "LDA": 16.67, "HSE06": 15.46}, {"member": "n = 8 (Al24Sc16La8N48)", "r²SCAN+rVV10": 16.73, "r²SCAN": 16.84, "PBEsol": 17.82, "LDA": 17.49, "HSE06": 16.27}], "agreement": {"margin": 0.05, "all methods": {"on_each_member's_sign": {"agree": 6, "disagree": 0}, "on_each_pair's_order": {"agree": 15, "disagree": 0}}, "r²SCAN against r²SCAN+rVV10": {"on_each_member's_sign": {"agree": 6, "disagree": 0}, "on_each_pair's_order": {"agree": 15, "disagree": 0}, "mean_difference": 0.04, "mean_absolute_difference_as_percent_of_the_mean_size": 0.4, "mean_absolute_difference_in_changes_between_members_as_percent_of_their_mean_size": 3.2}, "PBEsol against r²SCAN+rVV10": {"on_each_member's_sign": {"agree": 6, "disagree": 0}, "on_each_pair's_order": {"agree": 15, "disagree": 0}, "mean_difference": 1.05, "mean_absolute_difference_as_percent_of_the_mean_size": 7.1, "mean_absolute_difference_in_changes_between_members_as_percent_of_their_mean_size": 4.1}, "LDA against r²SCAN+rVV10": {"on_each_member's_sign": {"agree": 6, "disagree": 0}, "on_each_pair's_order": {"agree": 15, "disagree": 0}, "mean_difference": 0.812, "mean_absolute_difference_as_percent_of_the_mean_size": 5.5, "mean_absolute_difference_in_changes_between_members_as_percent_of_their_mean_size": 4.2}, "HSE06 against r²SCAN+rVV10": {"on_each_member's_sign": {"agree": 6, "disagree": 0}, "on_each_pair's_order": {"agree": 15, "disagree": 0}, "mean_difference": -0.297, "mean_absolute_difference_as_percent_of_the_mean_size": 2.0, "mean_absolute_difference_in_changes_between_members_as_percent_of_their_mean_size": 8.7}}}, {"quantity": "the wurtzite phase's e33, in C/m²", "methods_and_checks": ["DFT, for one domain at 0 K, from structures that the learned potential PET-MAD proposed. Each functional has its own relaxations. Against measurements, the constants e of stress-free cells in r²SCAN+rVV10 had errors of −13 to +24% (14 values) in AlN and its alloys."], "members": [{"member": "n = 0 (Al32Sc16N48)", "r²SCAN+rVV10": 2.52, "r²SCAN": 2.41, "PBEsol": 2.69, "LDA": 2.85, "HSE06": 2.53}, {"member": "n = 1 (Al31Sc16LaN48)", "r²SCAN+rVV10": 2.54, "r²SCAN": 2.47, "PBEsol": 2.68, "LDA": 2.8, "HSE06": 2.56}, {"member": "n = 2 (Al30Sc16La2N48)", "r²SCAN+rVV10": 2.47, "r²SCAN": 2.38, "PBEsol": 2.64, "LDA": 2.76, "HSE06": 2.47}, {"member": "n = 4 (Al28Sc16La4N48)", "r²SCAN+rVV10": 2.4, "r²SCAN": 2.32, "PBEsol": 2.55, "LDA": 2.65, "HSE06": 2.38}, {"member": "n = 6 (Al26Sc16La6N48)", "r²SCAN+rVV10": 2.2, "r²SCAN": 2.11, "PBEsol": 2.35, "LDA": 2.46, "HSE06": 2.19}, {"member": "n = 8 (Al24Sc16La8N48)", "r²SCAN+rVV10": 2.1, "r²SCAN": 2.02, "PBEsol": 2.26, "LDA": 2.35, "HSE06": 2.1}], "agreement": {"margin": 0.015, "all methods": {"on_each_member's_sign": {"agree": 6, "disagree": 0}, "on_each_pair's_order": {"agree": 14, "disagree": 1}}, "r²SCAN against r²SCAN+rVV10": {"on_each_member's_sign": {"agree": 6, "disagree": 0}, "on_each_pair's_order": {"agree": 15, "disagree": 0}, "mean_difference": -0.0867, "mean_absolute_difference_as_percent_of_the_mean_size": 3.7, "mean_absolute_difference_in_changes_between_members_as_percent_of_their_mean_size": 7.4}, "PBEsol against r²SCAN+rVV10": {"on_each_member's_sign": {"agree": 6, "disagree": 0}, "on_each_pair's_order": {"agree": 14, "disagree": 0, "too_close_to_tell": 1}, "mean_difference": 0.157, "mean_absolute_difference_as_percent_of_the_mean_size": 6.6, "mean_absolute_difference_in_changes_between_members_as_percent_of_their_mean_size": 6.8}, "LDA against r²SCAN+rVV10": {"on_each_member's_sign": {"agree": 6, "disagree": 0}, "on_each_pair's_order": {"agree": 14, "disagree": 1}, "mean_difference": 0.273, "mean_absolute_difference_as_percent_of_the_mean_size": 11.5, "mean_absolute_difference_in_changes_between_members_as_percent_of_their_mean_size": 16.1}, "HSE06 against r²SCAN+rVV10": {"on_each_member's_sign": {"agree": 6, "disagree": 0}, "on_each_pair's_order": {"agree": 15, "disagree": 0}, "mean_difference": 0.0, "mean_absolute_difference_as_percent_of_the_mean_size": 0.4, "mean_absolute_difference_in_changes_between_members_as_percent_of_their_mean_size": 8.0}}}, {"quantity": "the wurtzite phase's d33 with its plane clamped, in pm/V", "methods_and_checks": ["DFT, for one domain at 0 K, from structures that the learned potential PET-MAD proposed. Each functional has its own relaxations. Against measurements, the constants d of stress-free cells in r²SCAN+rVV10 had errors of −22 to +28% (9 values) in AlN and its alloys."], "members": [{"member": "n = 0 (Al32Sc16N48)", "r²SCAN+rVV10": 12.06, "r²SCAN": 11.32, "PBEsol": 14.52, "LDA": 15.29, "HSE06": 12.17}, {"member": "n = 1 (Al31Sc16LaN48)", "r²SCAN+rVV10": 12.07, "r²SCAN": 11.64, "PBEsol": 14.23, "LDA": 14.46, "HSE06": 12.3}, {"member": "n = 2 (Al30Sc16La2N48)", "r²SCAN+rVV10": 11.99, "r²SCAN": 11.39, "PBEsol": 14.33, "LDA": 14.61, "HSE06": 12.07}, {"member": "n = 4 (Al28Sc16La4N48)", "r²SCAN+rVV10": 11.23, "r²SCAN": 10.92, "PBEsol": 13.16, "LDA": 13.09, "HSE06": 11.29}, {"member": "n = 6 (Al26Sc16La6N48)", "r²SCAN+rVV10": 10.69, "r²SCAN": 10.22, "PBEsol": 12.57, "LDA": 12.72, "HSE06": 10.64}, {"member": "n = 8 (Al24Sc16La8N48)", "r²SCAN+rVV10": 10.58, "r²SCAN": 10.11, "PBEsol": 12.61, "LDA": 12.63, "HSE06": 10.58}], "agreement": {"margin": 0.05, "all methods": {"on_each_member's_sign": {"agree": 6, "disagree": 0}, "on_each_pair's_order": {"agree": 11, "disagree": 3, "too_close_to_tell": 1}}, "r²SCAN against r²SCAN+rVV10": {"on_each_member's_sign": {"agree": 6, "disagree": 0}, "on_each_pair's_order": {"agree": 13, "disagree": 1, "too_close_to_tell": 1}, "mean_difference": -0.503, "mean_absolute_difference_as_percent_of_the_mean_size": 4.4, "mean_absolute_difference_in_changes_between_members_as_percent_of_their_mean_size": 21.6}, "PBEsol against r²SCAN+rVV10": {"on_each_member's_sign": {"agree": 6, "disagree": 0}, "on_each_pair's_order": {"agree": 12, "disagree": 1, "too_close_to_tell": 2}, "mean_difference": 2.13, "mean_absolute_difference_as_percent_of_the_mean_size": 18.7, "mean_absolute_difference_in_changes_between_members_as_percent_of_their_mean_size": 34.6}, "LDA against r²SCAN+rVV10": {"on_each_member's_sign": {"agree": 6, "disagree": 0}, "on_each_pair's_order": {"agree": 13, "disagree": 1, "too_close_to_tell": 1}, "mean_difference": 2.36, "mean_absolute_difference_as_percent_of_the_mean_size": 20.7, "mean_absolute_difference_in_changes_between_members_as_percent_of_their_mean_size": 72.7}, "HSE06 against r²SCAN+rVV10": {"on_each_member's_sign": {"agree": 6, "disagree": 0}, "on_each_pair's_order": {"agree": 14, "disagree": 0, "too_close_to_tell": 1}, "mean_difference": 0.0717, "mean_absolute_difference_as_percent_of_the_mean_size": 0.8, "mean_absolute_difference_in_changes_between_members_as_percent_of_their_mean_size": 14.2}}}, {"quantity": "the wurtzite phase's thickness coupling kt², in %", "methods_and_checks": ["DFT, for one domain at 0 K, from structures that the learned potential PET-MAD proposed. Each functional has its own relaxations. Against measurements, the coupling of stress-free cells in r²SCAN+rVV10 had errors of −4 to +94% (7 values) in AlN and its alloys."], "members": [{"member": "n = 0 (Al32Sc16N48)", "r²SCAN+rVV10": 21.0, "r²SCAN": 19.3, "PBEsol": 24.0, "LDA": 26.4, "HSE06": 21.4}, {"member": "n = 1 (Al31Sc16LaN48)", "r²SCAN+rVV10": 20.3, "r²SCAN": 19.2, "PBEsol": 22.8, "LDA": 24.2, "HSE06": 21.0}, {"member": "n = 2 (Al30Sc16La2N48)", "r²SCAN+rVV10": 18.9, "r²SCAN": 17.5, "PBEsol": 21.7, "LDA": 23.1, "HSE06": 19.3}, {"member": "n = 4 (Al28Sc16La4N48)", "r²SCAN+rVV10": 16.7, "r²SCAN": 15.9, "PBEsol": 18.9, "LDA": 19.7, "HSE06": 17.1}, {"member": "n = 6 (Al26Sc16La6N48)", "r²SCAN+rVV10": 14.4, "r²SCAN": 13.3, "PBEsol": 16.5, "LDA": 17.5, "HSE06": 14.6}, {"member": "n = 8 (Al24Sc16La8N48)", "r²SCAN+rVV10": 13.0, "r²SCAN": 12.0, "PBEsol": 15.3, "LDA": 16.1, "HSE06": 13.4}], "agreement": {"margin": 0.15, "all methods": {"on_each_member's_sign": {"agree": 6, "disagree": 0}, "on_each_pair's_order": {"agree": 14, "disagree": 0, "too_close_to_tell": 1}}, "r²SCAN against r²SCAN+rVV10": {"on_each_member's_sign": {"agree": 6, "disagree": 0}, "on_each_pair's_order": {"agree": 14, "disagree": 0, "too_close_to_tell": 1}, "mean_difference": -1.18, "mean_absolute_difference_as_percent_of_the_mean_size": 6.8, "mean_absolute_difference_in_changes_between_members_as_percent_of_their_mean_size": 9.5}, "PBEsol against r²SCAN+rVV10": {"on_each_member's_sign": {"agree": 6, "disagree": 0}, "on_each_pair's_order": {"agree": 15, "disagree": 0}, "mean_difference": 2.48, "mean_absolute_difference_as_percent_of_the_mean_size": 14.3, "mean_absolute_difference_in_changes_between_members_as_percent_of_their_mean_size": 10.9}, "LDA against r²SCAN+rVV10": {"on_each_member's_sign": {"agree": 6, "disagree": 0}, "on_each_pair's_order": {"agree": 15, "disagree": 0}, "mean_difference": 3.78, "mean_absolute_difference_as_percent_of_the_mean_size": 21.8, "mean_absolute_difference_in_changes_between_members_as_percent_of_their_mean_size": 26.9}, "HSE06 against r²SCAN+rVV10": {"on_each_member's_sign": {"agree": 6, "disagree": 0}, "on_each_pair's_order": {"agree": 15, "disagree": 0}, "mean_difference": 0.417, "mean_absolute_difference_as_percent_of_the_mean_size": 2.4, "mean_absolute_difference_in_changes_between_members_as_percent_of_their_mean_size": 4.2}}}, {"quantity": "the wurtzite phase's C33, in GPa", "methods_and_checks": ["DFT, for one domain at 0 K, from structures that the learned potential PET-MAD proposed. Each functional has its own relaxations. Against measurements, the stiffness of stress-free cells in r²SCAN+rVV10 had errors of −16 to +14% (19 values) in AlN and its alloys."], "members": [{"member": "n = 0 (Al32Sc16N48)", "r²SCAN+rVV10": 209.0, "r²SCAN": 213.0, "PBEsol": 185.0, "LDA": 187.0, "HSE06": 208.0}, {"member": "n = 1 (Al31Sc16LaN48)", "r²SCAN+rVV10": 211.0, "r²SCAN": 212.0, "PBEsol": 188.0, "LDA": 194.0, "HSE06": 208.0}, {"member": "n = 2 (Al30Sc16La2N48)", "r²SCAN+rVV10": 206.0, "r²SCAN": 209.0, "PBEsol": 184.0, "LDA": 189.0, "HSE06": 205.0}, {"member": "n = 4 (Al28Sc16La4N48)", "r²SCAN+rVV10": 213.0, "r²SCAN": 213.0, "PBEsol": 193.0, "LDA": 203.0, "HSE06": 211.0}, {"member": "n = 6 (Al26Sc16La6N48)", "r²SCAN+rVV10": 206.0, "r²SCAN": 207.0, "PBEsol": 187.0, "LDA": 193.0, "HSE06": 206.0}, {"member": "n = 8 (Al24Sc16La8N48)", "r²SCAN+rVV10": 198.0, "r²SCAN": 200.0, "PBEsol": 179.0, "LDA": 186.0, "HSE06": 198.0}], "agreement": {"margin": 1.5, "all methods": {"on_each_member's_sign": {"agree": 6, "disagree": 0}, "on_each_pair's_order": {"agree": 7, "disagree": 3, "too_close_to_tell": 5}}, "r²SCAN against r²SCAN+rVV10": {"on_each_member's_sign": {"agree": 6, "disagree": 0}, "on_each_pair's_order": {"agree": 11, "disagree": 0, "too_close_to_tell": 4}, "mean_difference": 1.83, "mean_absolute_difference_as_percent_of_the_mean_size": 0.9, "mean_absolute_difference_in_changes_between_members_as_percent_of_their_mean_size": 29.0}, "PBEsol against r²SCAN+rVV10": {"on_each_member's_sign": {"agree": 6, "disagree": 0}, "on_each_pair's_order": {"agree": 11, "disagree": 1, "too_close_to_tell": 3}, "mean_difference": -21.2, "mean_absolute_difference_as_percent_of_the_mean_size": 10.2, "mean_absolute_difference_in_changes_between_members_as_percent_of_their_mean_size": 41.9}, "LDA against r²SCAN+rVV10": {"on_each_member's_sign": {"agree": 6, "disagree": 0}, "on_each_pair's_order": {"agree": 10, "disagree": 2, "too_close_to_tell": 3}, "mean_difference": -15.2, "mean_absolute_difference_as_percent_of_the_mean_size": 7.3, "mean_absolute_difference_in_changes_between_members_as_percent_of_their_mean_size": 84.9}, "HSE06 against r²SCAN+rVV10": {"on_each_member's_sign": {"agree": 6, "disagree": 0}, "on_each_pair's_order": {"agree": 13, "disagree": 0, "too_close_to_tell": 2}, "mean_difference": -1.17, "mean_absolute_difference_as_percent_of_the_mean_size": 0.6, "mean_absolute_difference_in_changes_between_members_as_percent_of_their_mean_size": 22.6}}}]}